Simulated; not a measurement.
{"material": "amorphous SiO₂/largely crystalline HfO₂ with an oxide layer of 50% W and 50% Zr", "family": "dipole layers between amorphous silica and largely crystalline hafnia", "design": {"dopant": "W", "codopant": "Zr", "share": 50}, "added_cations_1e14_per_cm2": {"W": 3.63, "Zr": 3.63}, "method": "Learned potentials made this structure. NEP89 quenched the two films, and PET-MAD relaxed them, and then, with every mass set to 25 u, melted the middle of the stack at 5000 K, held it at 3200 K for 4.5 ps, cooled it to 1400 K in 9 ps and then to 100 K, and relaxed it. r²SCAN at 500 eV (PAW, Γ point, dipole correction) then relaxed it for up to 12 steps, towards 0.12 eV/Å. Atoms tagged 0 stayed where the potentials put them, and those tagged 2 moved as one body. The undoped stacks' and crystalline oxides' values were calculated beforehand in the DFT code, with the same PAW files. A threshold shift is the vacuum step of a blank, which is the same stack with a layer of HfO₂, less this stack's.", "check_against_measurements": "This method missed its check: for six elements, differences between mean shifts were 0.32 V off, where 0.25 was allowed and predicting no change gives 0.44. That supports a large change's direction, and not its size. The other quantities are unchecked. No measured shift was compared for W. No measured shift was compared for Zr.", "limits": "There is no silicon channel, gate metal or fixed charge, and the layer was put at the interface by hand. The potentials have no explicit long-range electrostatics. PET-MAD's energies favour large dipoles more than r²SCAN's do, so it probably exaggerates differences between layers. The slab's free faces can set its gap. The melt's height is fixed by an assumed volume for each oxide, which the added thickness mostly repeats.", "note": "This is one small glass. Its step scatters from glass to glass by 0.6 to 1.2 V, depending on the layer, so only the mean of many is a prediction. A state's shares are as the DFT code divides it among the atoms, and another division would give other shares.", "zero_of_the_shifts": "The blank only adds HfO₂ to HfO₂, which should shift nothing, yet its vacuum step lies 0.26 ± 0.05 V from that of the stack with no layer, for an unknown cause. So the zero of these shifts is unsure by about that much, and those from the blank were mostly more negative than the measured ones. This layer's mean shift is negative from the blank and positive from the stack with no layer, so the calculation doesn't show which way it moves a threshold.", "threshold_shift_of_all_cells_V": {"mean": -0.053, "standard_error": 0.065, "cells": 128, "mean_from_the_stack_with_no_layer": 0.211}, "r2SCAN": {"vacuum_step_hafnia_less_silica_eV": -1.547, "slab_gap_eV": 3.285, "highest_filled_state_shares": {"Si": 0.0, "O": 0.94, "Hf": 0.06, "Zr": 0.0, "W": 0.0}, "lowest_empty_state_shares": {"Si": 0.0, "O": 0.36, "Hf": 0.08, "Zr": 0.02, "W": 0.54}, "threshold_shift_V": -0.366, "largest_force_left_eV_per_angstrom": 0.079, "dopants": {"W": {"effective_coordination_number": 4.34, "oxygen_bond_angstrom": 1.825, "share_of_its_oxygens_on_Si": 0.06, "share_of_its_oxygens_on_Hf": 0.56}, "Zr": {"effective_coordination_number": 4.38, "oxygen_bond_angstrom": 2.023, "share_of_its_oxygens_on_Si": 0.53, "share_of_its_oxygens_on_Hf": 0.27}}, "Si_O_Si_bridges": 43, "oxygens_on_one_Si": 10, "O_O_bonds": 0}, "structure_from_the_learned_potentials": {"cell_angstrom": [10.5, 10.5, 30.0], "elements": "Si Si O O O O Si Si O Si Si Si O O Si O O O O O Si Si Si O Si Si O O Si Si O Si O O O O O Si Si O O O O O O O O O O O Si O Si O O O Si O O O Si O O O O O O O O Si Si O O O O O O O O Hf Hf O Hf Hf O O Hf O O Hf Hf O O O Hf O O O O O O O Hf O O Hf Hf Hf Hf O O Hf Hf O O O Hf Hf O O O O O O Hf O O Hf Hf O O O O Hf O O Hf O O O Hf O Hf O O O Zr O O O O O O O O Zr O O Zr O O O W O O W O Zr W O O W", "tags": "0101000101110111110101010110000011101111000110111011010110100001100110101222221122222221122112121212111111122221122122211121221212122111112211111111111111111111111111111111", "positions_angstrom": [[0.085, 1.847, 6.24], [1.35, 8.546, 9.347], [5.733, 1.923, 8.902], [0.215, 3.226, 12.476], [9.48, 2.924, 5.609], [9.494, 8.159, 6.18], [8.336, 3.964, 6.236], [9.96, 8.017, 14.314], [6.788, 7.422, 5.95], [2.242, 0.022, 11.564], [6.945, 1.189, 9.676], [0.038, 1.663, 12.964], [6.843, 3.628, 5.661], [1.703, 6.113, 11.934], [3.19, 5.765, 12.39], [0.556, 7.898, 15.489], [4.111, 5.907, 11.044], [7.227, 7.783, 10.717], [8.656, 5.58, 6.131], [5.673, 3.943, 11.713], [0.212, 9.227, 6.531], [9.636, 4.076, 11.603], [4.4, 2.756, 8.507], [8.201, 3.958, 12.359], [8.275, 7.118, 6.612], [6.738, 7.111, 9.321], [2.145, 9.751, 10.11], [4.267, 8.167, 5.169], [3.259, 9.254, 5.919], [3.869, 7.798, 8.287], [1.657, 8.867, 5.808], [5.261, 3.991, 5.922], [6.227, 2.214, 13.43], [6.283, 5.525, 9.583], [10.497, 7.955, 12.805], [4.216, 2.88, 5.297], [7.602, 7.182, 19.011], [3.912, 8.54, 13.011], [5.083, 4.795, 10.434], [3.385, 1.186, 11.691], [1.594, 2.156, 5.691], [10.28, 0.24, 6.044], [2.362, 7.375, 8.715], [5.272, 7.913, 9.171], [3.295, 4.297, 13.037], [8.092, 7.309, 8.232], [8.374, 1.387, 8.95], [0.811, 0.709, 11.894], [7.164, 1.948, 11.054], [3.715, 9.208, 7.489], [6.94, 3.003, 12.204], [3.688, 6.971, 13.342], [5.203, 6.975, 5.848], [4.038, 3.672, 9.794], [8.313, 3.641, 7.816], [7.092, 9.725, 12.564], [6.418, 9.108, 11.25], [0.012, 2.103, 7.842], [0.35, 7.744, 10.299], [4.516, 6.73, 7.287], [3.172, 1.799, 5.968], [5.078, 5.465, 5.222], [3.427, 1.845, 7.579], [9.788, 5.669, 11.491], [9.691, 3.475, 10.082], [3.462, 0.288, 5.411], [4.916, 3.97, 7.534], [2.539, 9.318, 12.62], [6.521, 10.175, 10.015], [9.313, 2.744, 8.71], [0.33, 6.88, 11.653], [0.502, 9.185, 8.15], [7.798, 4.446, 16.116], [4.27, 4.277, 23.019], [1.793, 2.522, 24.776], [4.602, 6.027, 24.83], [9.852, 2.52, 24.831], [1.793, 6.024, 24.777], [4.91, 8.754, 11.751], [6.779, 4.315, 20.656], [3.159, 9.524, 23.303], [7.042, 9.526, 24.775], [5.747, 7.773, 24.405], [0.496, 4.269, 24.406], [4.27, 0.775, 23.02], [1.742, 7.775, 22.818], [0.495, 7.771, 24.405], [8.344, 4.294, 19.313], [0.511, 2.818, 20.86], [0.498, 0.77, 24.406], [8.41, 9.523, 23.303], [5.335, 1.578, 17.557], [10.171, 9.964, 17.285], [9.522, 0.772, 23.018], [6.208, 7.965, 17.738], [6.992, 7.77, 22.818], [2.349, 5.388, 17.071], [1.793, 9.522, 24.776], [7.728, 9.482, 21.133], [7.044, 6.026, 24.778], [5.743, 2.589, 20.89], [10.494, 7.888, 19.403], [4.361, 2.275, 19.475], [10.437, 4.6, 15.894], [9.683, 6.54, 17.421], [9.422, 6.09, 19.508], [1.788, 4.37, 20.625], [3.158, 6.026, 23.304], [5.745, 0.773, 24.406], [4.601, 9.523, 24.83], [7.04, 2.522, 24.775], [3.772, 9.55, 19.16], [6.721, 7.546, 20.802], [9.853, 6.021, 24.828], [1.742, 4.274, 22.82], [8.251, 2.437, 21.204], [8.409, 2.52, 23.304], [8.409, 6.021, 23.303], [4.599, 2.527, 24.831], [2.889, 6.076, 21.077], [0.423, 4.564, 18.88], [4.568, 4.004, 16.183], [9.52, 4.269, 23.02], [8.343, 1.396, 16.069], [3.159, 2.526, 23.303], [6.992, 0.773, 22.819], [6.185, 0.249, 15.52], [5.744, 4.275, 24.407], [6.994, 0.804, 20.729], [6.989, 4.275, 22.82], [4.665, 9.308, 17.369], [1.742, 0.776, 22.818], [9.52, 7.772, 23.016], [0.722, 8.394, 17.433], [8.227, 6.067, 21.213], [0.395, 5.91, 20.94], [1.518, 0.961, 20.725], [2.164, 10.085, 16.571], [4.271, 7.775, 23.017], [9.852, 9.521, 24.83], [9.526, 2.528, 19.514], [10.314, 0.646, 19.91], [1.592, 7.596, 20.664], [2.576, 9.502, 21.052], [8.997, 9.283, 14.566], [5.274, 8.262, 19.621], [4.058, 10.496, 15.747], [0.57, 1.341, 14.452], [1.999, 2.697, 16.414], [3.012, 2.555, 21.14], [2.93, 3.788, 18.867], [4.865, 6.463, 17.455], [4.399, 9.152, 14.41], [5.672, 5.879, 20.928], [7.735, 1.5, 18.845], [7.74, 0.248, 14.071], [3.636, 1.55, 14.599], [10.422, 2.432, 17.672], [0.635, 0.947, 16.369], [7.274, 7.119, 16.228], [2.38, 8.109, 18.771], [2.772, 0.878, 19.103], [8.622, 5.937, 16.017], [7.312, 9.699, 17.686], [9.11, 6.545, 14.361], [1.055, 4.03, 17.111], [5.177, 0.363, 19.982], [4.143, 2.493, 13.026], [7.024, 0.876, 17.161], [8.957, 1.373, 13.007], [5.391, 4.069, 18.836], [4.169, 4.834, 17.602]]}, "structure_after_r2SCAN": {"cell_angstrom": [10.5, 10.5, 30.0], "elements": "Si Si O O O O Si Si O Si Si Si O O Si O O O O O Si Si Si O Si Si O O Si Si O Si O O O O O Si Si O O O O O O O O O O O Si O Si O O O Si O O O Si O O O O O O O O Si Si O O O O O O O O Hf Hf O Hf Hf O O Hf O O Hf Hf O O O Hf O O O O O O O Hf O O Hf Hf Hf Hf O O Hf Hf O O O Hf Hf O O O O O O Hf O O Hf Hf O O O O Hf O O Hf O O O Hf O Hf O O O Zr O O O O O O O O Zr O O Zr O O O W O O W O Zr W O O W", "tags": "0101000101110111110101010110000011101111000110111011010110100001100110101222221122222221122112121212111111122221122122211121221212122111112211111111111111111111111111111111", "positions_angstrom": [[0.085, 1.847, 6.24], [1.353, 8.555, 9.358], [5.733, 1.923, 8.902], [0.268, 3.231, 12.465], [9.48, 2.924, 5.609], [9.494, 8.159, 6.18], [8.336, 3.964, 6.236], [10.074, 8.11, 14.387], [6.788, 7.422, 5.95], [2.262, 0.019, 11.607], [6.958, 1.197, 9.67], [0.096, 1.694, 13.025], [6.843, 3.628, 5.661], [1.796, 6.166, 11.952], [3.27, 5.808, 12.447], [0.65, 8.059, 15.59], [4.197, 5.916, 11.107], [7.248, 7.802, 10.721], [8.656, 5.58, 6.131], [5.706, 3.906, 11.7], [0.212, 9.227, 6.531], [9.683, 4.085, 11.603], [4.4, 2.756, 8.507], [8.242, 3.968, 12.35], [8.275, 7.118, 6.612], [6.744, 7.123, 9.331], [2.144, 9.754, 10.149], [4.267, 8.167, 5.169], [3.259, 9.254, 5.919], [3.869, 7.798, 8.287], [1.657, 8.867, 5.808], [5.261, 3.991, 5.922], [6.286, 2.2, 13.423], [6.309, 5.531, 9.596], [10.605, 7.972, 12.878], [4.216, 2.88, 5.297], [7.789, 7.388, 19.158], [3.987, 8.584, 13.075], [5.113, 4.792, 10.441], [3.392, 1.201, 11.731], [1.594, 2.156, 5.691], [10.28, 0.24, 6.044], [2.362, 7.375, 8.715], [5.27, 7.909, 9.181], [3.365, 4.338, 13.098], [8.092, 7.309, 8.232], [8.378, 1.384, 8.927], [0.829, 0.684, 11.98], [7.238, 1.951, 11.044], [3.715, 9.208, 7.489], [6.994, 2.995, 12.196], [3.765, 7.012, 13.408], [5.203, 6.975, 5.848], [4.051, 3.688, 9.795], [8.313, 3.641, 7.816], [7.174, 9.757, 12.593], [6.477, 9.135, 11.286], [0.012, 2.103, 7.842], [0.375, 7.759, 10.343], [4.516, 6.73, 7.287], [3.172, 1.799, 5.968], [5.078, 5.465, 5.222], [3.427, 1.845, 7.579], [9.872, 5.676, 11.552], [9.708, 3.489, 10.077], [3.462, 0.288, 5.411], [4.916, 3.97, 7.534], [2.606, 9.336, 12.671], [6.534, 10.192, 10.045], [9.313, 2.744, 8.71], [0.401, 6.902, 11.705], [0.502, 9.185, 8.15], [8.007, 4.606, 16.34], [4.437, 4.482, 23.171], [1.961, 2.726, 24.929], [4.77, 6.231, 24.982], [10.02, 2.724, 24.983], [1.961, 6.229, 24.929], [4.978, 8.789, 11.812], [6.96, 4.516, 20.806], [3.327, 9.728, 23.456], [7.21, 9.73, 24.927], [5.915, 7.977, 24.557], [0.663, 4.473, 24.558], [4.437, 0.979, 23.172], [1.91, 7.979, 22.97], [0.662, 7.975, 24.557], [8.54, 4.488, 19.472], [0.7, 3.017, 20.986], [0.666, 0.974, 24.558], [8.578, 9.727, 23.455], [5.518, 1.766, 17.709], [10.315, 10.131, 17.395], [9.69, 0.976, 23.171], [6.397, 8.147, 17.88], [7.16, 7.975, 22.97], [2.551, 5.545, 17.181], [1.961, 9.726, 24.929], [7.911, 9.688, 21.294], [7.211, 6.23, 24.93], [5.935, 2.783, 21.047], [10.669, 8.086, 19.55], [4.56, 2.458, 19.626], [10.641, 4.808, 16.019], [9.87, 6.73, 17.58], [9.61, 6.284, 19.66], [1.974, 4.568, 20.756], [3.326, 6.23, 23.456], [5.912, 0.977, 24.558], [4.769, 9.727, 24.982], [7.208, 2.726, 24.927], [3.958, 9.74, 19.283], [6.907, 7.755, 20.946], [10.02, 6.225, 24.98], [1.91, 4.478, 22.972], [8.443, 2.625, 21.344], [8.576, 2.724, 23.457], [8.577, 6.225, 23.455], [4.767, 2.731, 24.984], [3.063, 6.277, 21.217], [0.628, 4.753, 19.001], [4.795, 4.197, 16.317], [9.687, 4.473, 23.172], [8.489, 1.539, 16.154], [3.327, 2.73, 23.455], [7.16, 0.977, 22.971], [6.316, 0.372, 15.663], [5.912, 4.479, 24.559], [7.177, 1.001, 20.877], [7.157, 4.479, 22.973], [4.818, 9.469, 17.487], [1.91, 0.98, 22.971], [9.688, 7.976, 23.168], [0.858, 8.564, 17.552], [8.411, 6.279, 21.364], [0.58, 6.1, 21.077], [1.719, 1.16, 20.867], [2.296, 10.274, 16.666], [4.438, 7.979, 23.169], [10.02, 9.725, 24.982], [9.716, 2.711, 19.649], [10.518, 0.84, 20.048], [1.773, 7.801, 20.802], [2.761, 9.699, 21.202], [9.086, 9.367, 14.602], [5.464, 8.475, 19.765], [4.194, 10.577, 15.81], [0.675, 1.451, 14.515], [2.142, 2.853, 16.503], [3.199, 2.759, 21.286], [3.118, 3.959, 18.988], [5.037, 6.648, 17.625], [4.5, 9.232, 14.457], [5.863, 6.084, 21.075], [7.926, 1.672, 18.969], [7.777, 0.29, 14.118], [3.777, 1.64, 14.67], [10.578, 2.62, 17.78], [0.751, 1.119, 16.451], [7.466, 7.276, 16.394], [2.542, 8.32, 18.909], [2.966, 1.073, 19.243], [8.82, 6.096, 16.175], [7.476, 9.883, 17.819], [9.222, 6.644, 14.477], [1.242, 4.202, 17.234], [5.365, 0.557, 20.136], [4.191, 2.522, 13.033], [7.194, 1.061, 17.289], [9.013, 1.422, 13.104], [5.576, 4.254, 18.988], [4.364, 5.01, 17.736]]}, "run_times": ["melt and quench of 2 cells with the learned potential PET-MAD, 64 runs (172 atoms): 2,809 to 6,011 s each on 4 vCPUs (AMD EPYC, Intel Xeon).", "r²SCAN relaxation, 128 runs (172 atoms): 131 to 934 s each on 16 vCPUs (AMD EPYC, Intel Xeon).", "HSE06 single point, 4 runs (172 atoms): 763 to 1,164 s each on 16 vCPUs (Intel Xeon)."]}